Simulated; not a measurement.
{"formula": "Ba2Pd5Sb4", "space_group": "Fmmm", "property": "Mössbauer parameters", "of": {"nucleus": "121Sb"}, "method": {"name": "r²SCAN+rVV10", "program": "dft", "known_error": "In our tests its isomer shifts missed 16 measured ones by 0.5 mm/s on average, and its quadrupole couplings missed 83 measured ones of various elements, three of them Sb's, by 10% in the median."}, "notes": ["The parameters are for atoms at rest. Velocities are for the γ ray of 37.13 keV. The coupling is eQVzz, for the ground level's tabulated quadrupole moment Q of −543 mb (Stone, IAEA, INDC(NDS)-0833, 2021).", "The isomer shift is against InSb, from the density at the nucleus by a straight line that is fitted to the measured shifts of 16 sites. In our tests that line put InSb itself at +0.47 mm/s, and not at zero. How well it ranks similar crystals hasn't been tested.", "Spin–orbit coupling is left out, which can move the gradients at and beside Sb. In our tests it moved some heavy elements' by next to nothing, and Bi's in Bi₂Se₃ by over half.", "Where the asymmetry is near 1, the signs and Vzz's axis say little."], "structure": {"cell": {"a": 6.226, "b": 11.186, "c": 15.428}, "sites": [["Ba", "8i", 0, 0, 0.3581], ["Pd", "4a", 0, 0, 0], ["Pd", "8e", 0.25, 0.25, 0], ["Pd", "8f", 0.25, 0.25, 0.25], ["Sb", "16m", 0, 0.1597, 0.1254]], "relaxed_in": "r²SCAN+rVV10", "starting_structure": "a calculated one from the Alexandria database"}, "values": {"sites": {"Sb": {"isomer_shift_mm_per_s": 0.86, "quadrupole_coupling_mm_per_s": -4.39, "Vzz_1e21_V_per_m2": 10.0, "asymmetry": 0.9, "Vzz_axis": "along b"}}}, "ground_state": {"method": "r²SCAN+rVV10", "program": "dft", "energy_above_hull_meV_per_atom": 96, "magnetic_order": "none"}, "notes_on_the_results": {"notes": ["By Löwdin's projections, Sb's valence shell holds 1.56 s and 3.51 p electrons, of which the p orbital along the axis of Vzz holds 1.11 electrons, and the two across it 1.20 each on average. These counts move charge from anions to cations, so they compare only between sites with like neighbours, and to about 0.03 electron. In our tests an imbalance of under 0.2 electron followed the gradient poorly. In a few test crystals an s electron was worth about −19 mm/s of shift, and a p electron +1."]}, "run_times": {"this_property": ["r²SCAN+rVV10 single point with electric field gradients, 2 runs (11 atoms): 12 s (384 k-points) and 19 s (720 k-points) on 16 vCPUs (AMD EPYC).", "r²SCAN+rVV10 single point (11 atoms, 384 k-points): 16 s on 16 vCPUs (AMD EPYC).", "Together these used 13 vCPU-minutes."]}}